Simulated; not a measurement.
{"formula": "TlI", "space_group": "Cmcm", "property": "effective masses", "method": {"name": "r²SCAN+rVV10 without spin–orbit coupling or phonons, as the bare bands' conductivity masses, averaged over each edge's carriers at 300 K", "program": "The DFT code and BoltzTraP2 26.3.1", "known_error": "Without spin–orbit coupling, masses in compounds of Tl, Pb, Bi, Po or At can be far off, and in our tests on two lead chalcogenides were about four times the measured ones or more."}, "notes": ["A carrier's mass is the harmonic mean over directions.", "The distance to the next band is the least at one k-point, among the states within 0.1 eV of the edge.", "Spin–orbit coupling on its heavy atoms can change the masses markedly.", "Coordinates of k are in the reciprocal axes of the conventional cell.", "The remaining notes are on the crystal's structure and ground state.", "Without spin–orbit coupling, the gap in r²SCAN+rVV10 of a halide of Tl or Pb is typically about 10% too narrow.", "With spin–orbit coupling a gap in r²SCAN+rVV10 is usually too narrow, so it needn't be nearer the real one than the gap without."], "structure": {"cell": {"a": 4.598, "b": 12.843, "c": 5.174}, "sites": [["Tl", "4c", 0, 0.1041, 0.25], ["I", "4c", 0, 0.3625, 0.25]], "relaxed_in": "r²SCAN+rVV10", "starting_structure": "a measured one from the Crystallography Open Database"}, "values": {"electron_mass_mₑ": 0.28, "electron_masses_by_direction_mₑ": {"along c": 0.25, "along a": 0.27, "along b": 0.34}, "electron_density_of_states_mass_mₑ": 0.57, "effective_density_of_conduction_states_at_300_K_per_cm3": 1.1e+19, "conduction_bottom_at": "near k = (0, 0.99, 0.39)", "distance_to_the_next_conduction_band_eV": 0.31, "hole_mass_mₑ": 0.53, "hole_masses_by_direction_mₑ": {"along c": 0.34, "along a": 0.45, "along b": 2.0}, "hole_density_of_states_mass_mₑ": 1.0, "effective_density_of_valence_states_at_300_K_per_cm3": 2.7e+19, "valence_top_at": "near k = (0, 0.99, 0.39)", "distance_to_the_next_valence_band_eV": 0.0}, "ground_state": {"method": "r²SCAN+rVV10", "program": "dft", "energy_above_hull_meV_per_atom": 0, "magnetic_order": "none"}, "run_times": {"this_property": ["r²SCAN+rVV10 single point with band energies, 3 runs (4 atoms, 75 k-points): from 5 s (bands at 2 k-points) to 12 s (bands at 243 k-points) on 4 vCPUs (AMD EPYC), summing to 25 s.", "r²SCAN+rVV10 single point with band energies, 4 runs (4 atoms, 75 k-points): from 5 s (bands at 273 k-points) to 9 s (bands at 320 k-points) on 16 vCPUs, summing to 28 s.", "BoltzTraP2, band interpolation and Boltzmann transport (4 atoms, 5 bands, 811 irreducible k-points): 44 s on 4 vCPUs (AMD EPYC).", "Together these used 12 vCPU-minutes."]}}